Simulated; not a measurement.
{"formula": "Pb3Si2B6O16", "space_group": "P-1", "property": "refractive index and optical absorption", "method": {"name": "r²SCAN with spin–orbit coupling, by independent particles, with the shift that would give HSE06's gap without the coupling, and without excitons, local fields or phonons", "program": "dft", "known_error": "In our tests it missed 15 measured gaps of compounds of Tl, Pb or Bi by 0.4 eV on average, mostly too low, and eight refractive indices were 4% too high."}, "notes": ["Each transition is smeared by 0.1 eV, which limits how well an onset is placed.", "The remaining notes are on the crystal's structure and ground state.", "The gap in r²SCAN is typically 20 to 30% too narrow, by our tests.", "With spin–orbit coupling a gap in r²SCAN is usually too narrow, so it needn't be nearer the real one than the gap without."], "structure": {"cell": {"a": 4.968, "b": 7.397, "c": 8.394, "alpha": 77.52, "beta": 77.97, "gamma": 88.74}, "sites": [["Pb", "1a", 0, 0, 0], ["Pb", "2i", 0.0804, 0.582, 0.7551], ["Si", "2i", 0.2851, 0.1853, 0.5566], ["B", "2i", 0.2835, 0.7483, 0.3035], ["B", "2i", 0.4681, 0.0859, 0.2508], ["B", "2i", 0.4706, 0.3104, 0.9686], ["O", "2i", 0.0121, 0.2938, 0.6232], ["O", "2i", 0.1946, 0.3309, 0.9884], ["O", "2i", 0.2794, 0.1789, 0.3652], ["O", "2i", 0.2894, 0.9812, 0.678], ["O", "2i", 0.3351, 0.9373, 0.2056], ["O", "2i", 0.3549, 0.6192, 0.1849], ["O", "2i", 0.4074, 0.7774, 0.9033], ["O", "2i", 0.4417, 0.7047, 0.4341]], "relaxed_in": "r²SCAN", "starting_structure": "a guess, made by putting other elements into another crystal's structure, and relaxing or resizing it with learned potentials"}, "values": {"refractive_index_at_long_wavelengths": 1.89, "electronic_permittivity": 3.57, "refractive_index_at_589_nm": 1.93, "refractive_index_at_589_nm_by_polarisation": {"at 14° from b": 1.91, "at 47° from c": 1.93, "at 31° from a": 1.94}, "birefringence_at_long_wavelengths": 0.033, "birefringence_at_589_nm": 0.035, "abbe_number": 35, "onset_of_direct_absorption_at_1_per_μm_eV": 4.8, "onset_above_band_gap_eV": 0.02, "onset_of_direct_absorption_at_10_per_μm_eV": 5.22, "direct_absorption_at_589_nm_per_μm": 0, "efficiency_of_an_ideal_solar_cell_0.5_μm_thick_by_direct_absorption_percent": 0.0}, "ground_state": {"method": "r²SCAN", "program": "dft", "energy_above_hull_meV_per_atom": 2, "magnetic_order": "none"}, "notes_on_the_results": {"notes": ["Every transition is moved up by 0.83 eV, which without the coupling would make the least direct gap 5.29 eV, as in HSE06. The coupling narrows r²SCAN's least direct gap by 0.51 eV, to 3.96 eV, which the shift makes 4.78 eV. It narrows r²SCAN's band gap by 0.51 eV, and the same change turns the 5.29 eV in HSE06 into 4.78 eV.", "Some polarisation reaches 1 per μm at 4.78 eV, and at 4.97 eV all of them do, a spread of 0.19 eV. The first polarisation lies at 46° from c and the last at 41° from b, 87° apart.", "Up to 12 eV, the mean ε₂, smoothed by 0.1 eV, has peaks of 2.6 at 5.9 eV and 3.8 at 8.2 eV.", "Without the coupling, by the same functional and shift, absorption would reach 1 per μm at 5.33 eV, which is 0.04 eV above its band gap of 5.29 eV; the spread between polarisations would be 0.50 eV; the index at 589 nm would be 1.90; the Abbe number would be 41.4; a film's efficiency would be 0.0%."]}, "run_times": {"this_property": ["r²SCAN single point (27 atoms, 36 k-points): 17 s on 4 vCPUs (Intel Xeon).", "r²SCAN single point (27 atoms, 144 k-points): 21 s on 16 vCPUs (Intel Xeon).", "HSE06 single point with band energies (27 atoms, 24 k-points, bands at 5 k-points): 41 s on 16 vCPUs (Intel Xeon).", "r²SCAN+SOC single point with band energies (27 atoms, 36 k-points, with a search for the band edges over many further k-points): 23 s on 16 vCPUs (Intel Xeon).", "r²SCAN+SOC single point with independent-particle optics (27 atoms, 72 k-points, 576-point k-mesh for the optics, 304 bands): 25 min on 16 vCPUs (Intel Xeon).", "r²SCAN single point with independent-particle optics, 2 runs (27 atoms, 152 bands): 18 s (60 k-points, 30-point k-mesh for the optics, k·p interpolation between the k-points) and 86 s (72 k-points, 576-point k-mesh for the optics) on 16 vCPUs (AMD EPYC).", "Together these used 7.6 vCPU-hours."]}}